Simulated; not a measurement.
{"formula": "TaNiGa", "space_group": "F-43m", "property": "relaxed structure and formation energy", "method": {"name": "r²SCAN", "program": "our DFT code", "known_error": "On alloys and other crystals with few anions or none in our tests, it missed measured formation enthalpies by 0.05 eV per atom and volumes by 1.5% on average. Its competing phases and elements may have used any of our builds. Put on one zero, their energies agreed within 0.13 meV per atom in nine of ten, but about one magnetic run in fifty ended in another state."}, "notes": ["A learned potential took the relaxation's first steps, and DFT finished it. No distortion of lower symmetry was looked for, except any that an order of spins or orbitals brings, so the crystal may be unstable against one.", "The values with spin–orbit coupling rest on a further run, with no atom moved. All the others leave it out.", "The hull is built from a list of measured and predicted phases of these elements, in the same method. Most of those were relaxed by a learned potential and then loosely by DFT, which in a few left the potential's cell as it was.", "In our tests the cohesive energies of 22 transition metals missed by 0.4 eV per atom on average, and a compound carries its elements' errors in proportion.", "The formation energy is relative to bcc Ta, ferromagnetic fcc Ni and α-Ga.", "Our list of phases has no other structure of this formula, so none was compared.", "In an intermetallic compound, boride, carbide or silicide of a transition metal, the gap in r²SCAN can be too wide as well as too narrow.", "With spin–orbit coupling a gap in r²SCAN is usually too narrow, so it needn't be nearer the real one than the gap without."], "caution": "Some of these results are doubtful; see the notes after them.", "values": {"formation_energy_eV_per_atom": -0.398, "energy_above_hull_meV_per_atom": 0, "cohesive_energy_eV_per_atom": 5.55, "band_gap_eV": 0.54, "gap_is_direct": true, "least_direct_gap_eV": 0.54, "density_g_per_cm3": 11.1, "volume_Å3_per_atom": 15.43, "magnetic_order": "none", "formation_energy_with_spin_orbit_eV_per_atom": -0.395, "band_gap_with_spin_orbit_eV": 0.37, "least_direct_gap_with_spin_orbit_eV": 0.37, "dimensions_of_bonding": 3, "is_polar": false, "nearest_neighbours_Å": {"Ni–Ga": 2.47, "Ta–Ni": 2.47}, "neighbours": {"Ta": "4 Ni at 2.47 Å and 6 Ga at 2.85 Å", "Ni": "4 Ga at 2.47 Å and 4 Ta at 2.47 Å", "Ga": "4 Ni at 2.47 Å and 6 Ta at 2.85 Å"}, "lowest_mixture_of_other_formulas": [{"formula": "Ni2TaGa", "space_group": "P6_3/mmc", "share_of_atoms": 0.485, "formation_energy_eV_per_atom": -0.405, "structure_is_from": "Alexandria"}, {"formula": "Ta4Ni3Ga5", "space_group": "Amm2", "share_of_atoms": 0.364, "formation_energy_eV_per_atom": -0.397, "structure_is_from": "our own calculations"}, {"formula": "Ta3Ga2", "space_group": "P4/mbm", "share_of_atoms": 0.151, "formation_energy_eV_per_atom": -0.364, "structure_is_from": "the Materials Project"}], "energy_above_that_mixture_meV_per_atom": -2}, "structure": {"cell": {"a": 5.699}, "sites": [["Ta", "4a", 0, 0, 0], ["Ni", "4c", 0.25, 0.25, 0.25], ["Ga", "4b", 0.5, 0.5, 0.5]], "relaxed_in": "r²SCAN", "before_relaxation": {"source": "a calculated one from the Alexandria database", "space_group": "F-43m", "cell": {"a": 5.751}, "sites": [["Ta", "4a", 0, 0, 0], ["Ni", "4c", 0.25, 0.25, 0.25], ["Ga", "4b", 0.5, 0.5, 0.5]]}}, "repeats": [{"of": "relaxation and ground state", "report": ["VASP relaxed TaNiGa again in r²SCAN, from our DFT code's structure but with its own starting spins, with VASP's own PAW files and energies of the elements. Our DFT code's values are in brackets.", "It has space group F-43m, with a = 5.697 Å (5.699 Å).", "Formation energy: −0.398 eV per atom (−0.398).", "Volume: 15.41 Å³ per atom (15.43).", "Gap: 0.55 eV (0.54)."], "run_times": {"this_calculation": ["The learned potential PET-OMat, finite-difference Hessian to precondition DFT's relaxation (3 atoms): 8 s on 4 vCPUs (AMD EPYC)."]}}], "notes_on_the_results": {"notes": ["With a gap as narrow as this crystal's, r²SCAN can put the wrong valley lowest, as it does in Ge.", "The Ni₂TaGa in the mixture lies 37 meV per atom below a measured form, which is in space group Fm-3m (COD 1522471).", "The relaxed crystal is itself among the listed phases, one from Alexandria.", "No moments survive from a start with parallel spins.", "The band gap is direct, at X."]}, "run_times": {"relaxation_and_ground_state": ["The learned potential PET-OMat, first guess at the structure, which DFT may not use (3 atoms): 9 s on 4 vCPUs (AMD EPYC).", "Our DFT code, r²SCAN single point, 4 runs (3 atoms): from 6 s (6×6×6 k-mesh, spin-polarised) to 7 s (9×9×9 k-mesh) on 4 vCPUs (AMD EPYC), summing to 25 s.", "Our DFT code, r²SCAN relaxation (3 atoms, 7×7×7 k-mesh, 5 steps): 6 s on 4 vCPUs (AMD EPYC).", "Our DFT code, r²SCAN single point with band energies, 2 runs (3 atoms, 8×8×8 k-mesh): 4 s (bands at 11 k-points) and 7 s (bands at 97 k-points) on 4 vCPUs (AMD EPYC).", "Our DFT code, r²SCAN+SOC single point with band energies, 2 runs (3 atoms, 6×6×6 k-mesh): 8 s (with a search for the band edges over many further k-points) and 9 s (bands at 9 k-points) on 4 vCPUs (AMD EPYC).", "Together these used 4.5 vCPU-minutes."]}}